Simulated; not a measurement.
{"formula": "YNiGe3", "space_group": "I4mm", "property": "optical response and colour of a metal", "method": {"name": "r²SCAN", "program": "dft", "known_error": "In our tests on 21 metals, its reflectance near 633 nm missed the measured one by 4 percentage points in the median, but by 19 to 28 in copper, TiN and AuAl₂, and in an earlier test by 38 in VN."}, "notes": ["The spectrum is that of independent particles, without local fields or spin–orbit coupling. The free electrons' damping isn't calculated, but taken as 0.1 eV. The transitions between bands are smeared by 0.1 eV, and their lifetimes, which would smooth peaks and dips, are left out.", "A reflectance is a flat surface's at normal incidence, and the colour is that of its mirror reflection in daylight. They and ε are means over polarisations. The film is free-standing and has that mean ε, and the sunlight is AM1.5G. The sphere is far smaller than the wavelength, and a value for a range is a mean over photon energy.", "The lowest plasmon is taken as the first energy at which ε₁ rises through zero with an ε₂ under 2, or under 5 if that zero is sharp. The strongest peak of energy loss can lie far higher. Over 8 eV ε₁ often grazes zero, so the plasmon can be many eV wide, and another zero could have counted. Its energy hasn't been tested against measurement."], "values": {"unscreened_plasma_energy_of_free_electrons_eV": 4.75, "least_unscreened_plasma_energy_over_polarisations_eV": 2.64, "polarisation_of_plasmon_and_onset": "across c", "lowest_plasmon_eV": 16.11, "interband_onset_eV": null, "reflectance_percent": {"450 nm": 59, "550 nm": 60, "633 nm": 62, "650 nm": 63}, "permittivity_at_633_nm": {"ε1": -3.9, "ε2": 29}, "interband_ε2": {"0.5 eV": 47, "0.75 eV": 46, "1 eV": 40, "1.25 eV": 34, "1.5 eV": 37, "2 eV": 27, "3 eV": 17, "5 eV": 10}, "plasmonic_quality_−ε1/ε2_at_633_nm": 0.14, "colour_CIELAB": {"L*": 82, "a*": 1, "b*": 1, "C*": 1}, "sunlight_absorbed_by_an_opaque_piece_percent": 37, "daylight_through_a_10_nm_film_percent": 16, "width_of_hyperbolic_range_eV": 0.0, "absorption_of_a_small_sphere_in_water_um2_per_um3": {"400 to 700 nm": 11, "700 to 1350 nm": 3.4}, "mean_interband_ε2_from_800_to_2500_nm": 41}, "structure": {"cell": {"a": 4.318, "c": 9.539}, "sites": [["Y", "2a", 0, 0, 0], ["Ni", "2a", 0, 0, 0.3336], ["Ge", "2a", 0, 0, 0.5725], ["Ge", "4b", 0, 0.5, 0.2369]], "relaxed_in": "r²SCAN", "starting_structure": "a guess, made by putting other elements into another crystal's structure, and relaxing or resizing it with learned potentials"}, "ground_state": {"method": "r²SCAN", "program": "dft", "energy_above_hull_meV_per_atom": 111, "magnetic_order": "none"}, "notes_on_the_results": {"notes": ["The free electrons' plasma energy is 4.75 eV (5.5 across c and 2.6 along c). The plasmon is given for light polarised across c, where the crystal conducts best. With the transitions between bands, the lowest plasmon lies at 16.11 eV, where that polarisation's ε₁ rises through zero and ε₂, with the free electrons' part, is 0.33.", "Up to 8 eV, the mean ε₂ of the transitions between bands has a local peak of 50 at 0.6 eV. For light polarised across c, the ε₂ of the transitions between bands is already over 1 at 0.3 eV, the lowest energy that is looked at, so no onset is given. A clear window, in which it stays under 1 just above the plasmon, is looked for only where the plasmon lies under 5 eV.", "At 633 nm, by axis, ε is −8.4 + 28i across c and 5.0 + 30i along c. Depending on the polarisation, it reflects 65% across c and 58% along c, a contrast of 7 points.", "The absorption of a small sphere of it in water has no strong, clear peak between 0.5 and 5 eV, but rises to 53 μm² per μm³ by 5 eV. The sphere's plasmon needs ε₁ near −3.5 and a small ε₂.", "From 0.32 eV to 2.35 eV, ε₁ is negative for one polarisation and positive for another. But to count as hyperbolic it has to be larger in size than ε₂ in both, and no such range is 0.05 eV wide. Within that stretch it comes nearest at 0.46 eV, where ε is −65 + 80i across c and 26 + 34i along c.", "The remaining notes are on the crystal's structure and ground state.", "The crystal lies 111 meV per atom above another structure of this formula, one from the Materials Project in space group Cmmm."]}, "run_times": {"this_property": ["r²SCAN single point with independent-particle optics (5 atoms, 800 k-points, 400-point k-mesh for the optics, 74 bands, k·p interpolation between the k-points): 32 s on 4 vCPUs (AMD EPYC)."]}}